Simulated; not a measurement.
{"formula": "PtSnSe", "space_group": "P2_13", "property": "lattice thermal conductivity", "of": {"temperature_K": 600}, "method": {"name": "the phonons' Boltzmann equation with three-phonon, four-phonon and isotope scattering, and wave-like tunnelling between branches, on forces from r²SCAN", "program": "The DFT code, phono3py 4.13 and FourPhonon 1.3, with our own scripts for the force constants", "known_error": "In our test of r²SCAN near 300 K on 44 crystals that are bonded in three dimensions, it lay typically 13% above single crystals' measured values and 50% above polycrystals', and one in ten was off by a factor of 2."}, "notes": ["The crystal is taken as perfectly ordered, and any mixing of its elements on one kind of site, as in a solid solution, would usually lower the conductivity, and greatly if their masses differ widely.", "The conductivity is a mean over directions, for the perfect lattice as it is at 0 K, whether or not that survives to this temperature.", "The force constants were fitted to the forces in 90 randomly displaced supercells, with Born charges found by perturbation theory with r²SCAN.", "The strongest bonds set the cubic forces' share, which says little of a loosely held atom.", "The carriers' medians are weighted by the heat that each mode carries, and that of the free path needn't be the product of the other two. These medians follow whichever modes still carry the heat, so more scattering can raise them.", "Branches are counted from the lowest at each wavevector.", "The phonons' mesh has 729 wavevectors, and a listed mode's share of the heat is that of all its equivalent wavevectors together. The modes nearest Γ also stand for the longer waves that the mesh misses, so their shares, and those of the lowest frequencies, depend on the mesh.", "Tunnelling between branches is in the conductivity, and is left out of the shares of the heat and of the medians.", "Wavevectors q are in the reciprocal axes of the conventional cell.", "The values leave out spin–orbit coupling."], "structure": {"cell": {"a": 6.319}, "sites": [["Pt", "4a", 0.003, 0.003, 0.003], ["Sn", "4a", 0.378, 0.378, 0.378], ["Se", "4a", 0.6221, 0.6221, 0.6221]], "relaxed_in": "r²SCAN", "starting_structure": "a calculated one from the Materials Project"}, "values": {"conductivity_W_per_m_K": 4.9, "isotopically_pure_conductivity_W_per_m_K": 4.9, "conductivity_in_100_nm_grains_W_per_m_K": 3.0, "frequency_below_which_heat_is_carried_in_100_nm_grains_cm-1": {"50%": 54, "90%": 95}, "percent_of_heat_by_the_lowest_three_branches_in_100_nm_grains": 78, "lattice_thermal_diffusivity_mm2_per_s": 2.5, "isochoric_heat_capacity_MJ_per_m3_K": 1.95, "heat_carriers": {"median_free_path_nm": 62, "median_speed_km_per_s": 2.2, "median_lifetime_ps": 26, "percent_of_heat_capacity_that_carries_half_the_heat": 1.2}, "frequency_below_which_heat_is_carried_cm-1": {"50%": 44, "90%": 83}, "percent_of_heat_by_frequency_cm-1": {"0 to 20": 7, "20 to 40": 30, "40 to 60": 39, "60 to 80": 14, "80 to 100": 5, "100 to 120": 2, "over 120": 4}, "percent_of_heat_by_branch": {"1": 30, "2": 29, "3": 27, "4": 3, "5": 2, "6": 1, "7 to 36": 8}, "modes_that_carry_the_most_heat": [{"branch": 3, "at": "q = (1/9, 0, 0)", "equivalent_wavevectors": 6, "frequency_cm-1": 27, "speed_km_per_s": 4.4, "lifetime_ps": 61, "percent_of_heat": 6.2}, {"branch": 3, "at": "q = (1/9, 1/9, 0)", "equivalent_wavevectors": 12, "frequency_cm-1": 35, "speed_km_per_s": 4.1, "lifetime_ps": 35, "percent_of_heat": 5.2}, {"branch": 2, "at": "q = (1/9, 1/9, 0)", "equivalent_wavevectors": 12, "frequency_cm-1": 22, "speed_km_per_s": 2.5, "lifetime_ps": 71, "percent_of_heat": 4.2}, {"branch": 3, "at": "q = (1/9, 1/9, 1/9)", "equivalent_wavevectors": 8, "frequency_cm-1": 43, "speed_km_per_s": 4.0, "lifetime_ps": 38, "percent_of_heat": 3.2}, {"branch": 1, "at": "q = (1/9, 1/9, 0)", "equivalent_wavevectors": 12, "frequency_cm-1": 19, "speed_km_per_s": 2.3, "lifetime_ps": 57, "percent_of_heat": 2.6}, {"branch": 3, "at": "q = (2/9, 1/9, 1/9)", "equivalent_wavevectors": 24, "frequency_cm-1": 59, "speed_km_per_s": 3.5, "lifetime_ps": 14, "percent_of_heat": 2.4}, {"branch": 2, "at": "q = (2/9, 1/9, 1/9)", "equivalent_wavevectors": 24, "frequency_cm-1": 35, "speed_km_per_s": 2.3, "lifetime_ps": 29, "percent_of_heat": 2.1}, {"branch": 1, "at": "q = (1/9, 0, 0)", "equivalent_wavevectors": 6, "frequency_cm-1": 13, "speed_km_per_s": 2.2, "lifetime_ps": 75, "percent_of_heat": 2.0}], "heat_capacity_weighted_anharmonic_linewidth_percent_of_frequency": 1.0, "cubic_forces_at_classical_thermal_displacements_percent_of_harmonic": 21, "four_phonon_percent_of_heat_carrying_phonons_scattering": 5, "tunnelling_percent_of_conductivity": 2}, "ground_state": {"method": "r²SCAN", "program": "dft", "energy_above_hull_meV_per_atom": 7, "magnetic_order": "none"}, "notes_on_the_results": {"notes": ["The conductivity would be 6% higher without four-phonon scattering, and 1% lower in the relaxation-time approximation.", "Our own correction for the longest sound waves, which phono3py's mesh samples poorly, gives 10% of the conductivity.", "The grains' walls are taken to scatter every phonon. The conductivity in grains includes 0.12 W/(m K) of tunnelling, which was calculated again with the walls' scattering added to the modes' widths.", "By the fitted force constants, the lowest optical mode at Γ is 83 cm⁻¹, with 52% of its kinetic energy on Pt, 33% on Sn and 15% on Se; and the lowest mode of the waves that double the cell, at X, is 55 cm⁻¹, moving the atoms mostly across the wavevector, with 49% of its kinetic energy on Pt, 35% on Sn and 16% on Se. A mode can be low because its atoms are heavy, so these shares needn't show which atom is held most loosely.", "A separate calculation of its harmonic spectrum, by frozen waves, found no imaginary mode at its own wavevectors.", "The remaining notes are on the crystal's structure and ground state.", "The crystal lies 7 meV per atom above another structure of this formula, one built by analogy with a form of PtGeSe, in space group Pca2_1.", "At its size, the gap in r²SCAN is typically 20 to 40% too narrow, by our tests, and can be under half the real one."]}, "run_times": {"this_property": ["Drawing of randomly displaced supercells: 1 s on 4 vCPUs (AMD EPYC).", "r²SCAN single point, 82 runs: from 10 s (36 atoms, 12 k-points) to 51 s (60 atoms, 18 k-points) on 16 vCPUs (AMD EPYC), summing to 26 min.", "r²SCAN single point, 12 runs (36 atoms): from 23 s (2×2×2 k-mesh) to 94 s (9 k-points) on 4 vCPUs, summing to 9.7 min.", "r²SCAN DFPT permittivity and Born charges with their ground state (12 atoms, 5×5×5 k-mesh, further k-points of its own for the field's response): 46 s on 16 vCPUs (AMD EPYC).", "phono3py and FourPhonon, phonon Boltzmann transport with three-phonon scattering and randomly sampled four-phonon processes, after a fit of force constants to given forces (12 atoms, 729 three-phonon q-points): 2.0 min on 16 vCPUs (AMD EPYC).", "Together these used 8.4 vCPU-hours."]}}